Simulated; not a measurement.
{"material": "amorphous SiO₂/largely crystalline HfO₂ with an oxide layer of 50% Ca and 50% Sr", "family": "dipole layers between amorphous silica and largely crystalline hafnia", "design": {"dopant": "Sr", "codopant": "Ca", "share": 50}, "added_cations_1e14_per_cm2": {"Ca": 3.63, "Sr": 3.63}, "method": "Learned potentials made this structure. NEP89 quenched the two films, and PET-MAD relaxed them, and then, with every mass set to 25 u, melted the middle of the stack at 5000 K, held it at 3200 K for 4.5 ps, cooled it to 1400 K in 9 ps and then to 100 K, and relaxed it. r²SCAN at 500 eV (PAW, Γ point, dipole correction) then relaxed it for up to 12 steps, towards 0.12 eV/Å. Atoms tagged 0 stayed where the potentials put them, and those tagged 2 moved as one body. The undoped stacks' and crystalline oxides' values were calculated beforehand in the DFT code, with the same PAW files. A threshold shift is the vacuum step of a blank, which is the same stack with a layer of HfO₂, less this stack's.", "check_against_measurements": "This method missed its check: for six elements, differences between mean shifts were 0.32 V off, where 0.25 was allowed and predicting no change gives 0.44. That supports a large change's direction, and not its size. The other quantities are unchecked. No measured shift was compared for Ca. Measured with Sr alone, in other stacks: the most negative of five caps of unknown dose (Kirsch et al., Applied Physics Letters, 2008), whose shifts were 0.25 to 0.6 V in size (Sivasubramani et al., VLSI Symposium 2007).", "limits": "There is no silicon channel, gate metal or fixed charge, and the layer was put at the interface by hand. The potentials have no explicit long-range electrostatics. PET-MAD's energies favour large dipoles more than r²SCAN's do, so it probably exaggerates differences between layers. The slab's free faces can set its gap. The melt's height is fixed by an assumed volume for each oxide, which the added thickness mostly repeats.", "note": "This is one small glass. Its step scatters from glass to glass by 0.6 to 1.2 V, depending on the layer, so only the mean of many is a prediction. A state's shares are as the DFT code divides it among the atoms, and another division would give other shares.", "zero_of_the_shifts": "The blank only adds HfO₂ to HfO₂, which should shift nothing, yet its vacuum step lies 0.26 ± 0.05 V from that of the stack with no layer, for an unknown cause. So the zero of these shifts is unsure by about that much, and those from the blank were mostly more negative than the measured ones.", "threshold_shift_of_all_cells_V": {"mean": -1.178, "standard_error": 0.075, "cells": 127, "mean_from_the_stack_with_no_layer": -0.917}, "r2SCAN": {"vacuum_step_hafnia_less_silica_eV": -0.809, "slab_gap_eV": 4.318, "highest_filled_state_shares": {"O": 0.94, "Si": 0.01, "Hf": 0.02, "Ca": 0.02, "Sr": 0.01}, "lowest_empty_state_shares": {"O": 0.64, "Si": 0.12, "Hf": 0.08, "Ca": 0.05, "Sr": 0.12}, "threshold_shift_V": -1.118, "largest_force_left_eV_per_angstrom": 0.083, "dopants": {"Ca": {"effective_coordination_number": 5.36, "oxygen_bond_angstrom": 2.352, "share_of_its_oxygens_on_Si": 0.19, "share_of_its_oxygens_on_Hf": 0.86}, "Sr": {"effective_coordination_number": 5.09, "oxygen_bond_angstrom": 2.526, "share_of_its_oxygens_on_Si": 0.41, "share_of_its_oxygens_on_Hf": 0.65}}, "Si_O_Si_bridges": 45, "oxygens_on_one_Si": 6, "O_O_bonds": 0}, "structure_from_the_learned_potentials": {"cell_angstrom": [10.5, 10.5, 29.0], "elements": "O O O O Si O O Si Si Si O O Si O O O O Si Si O O O O O Si Si O Si O O O O O Si Si Si O Si Si Si Si O O O O O O Si O O O O O O O O O O Si Si Si O O Si O O Si O O O Si O O O O O Hf O O Hf O O O O Hf O O O O O O O Hf O Hf O Hf O O Hf O O Hf Hf Hf Hf O Hf Hf O O Hf O O Hf O O O O O O Hf Hf O Hf O O O O O Hf Hf Hf O O Hf O Hf O O Hf O O O O Ca Sr O O O O O Ca O Sr Sr Sr Ca Ca O", "tags": "1011010000011000100100010110010101111111100011011001010111101110100100012111122221221221111122111222111211122112121221212111211212122222122112221111111111111111", "positions_angstrom": [[1.505, 5.659, 10.804], [8.428, 9.501, 7.476], [1.395, 2.585, 9.526], [3.082, 7.927, 13.976], [6.46, 1.243, 6.0], [9.144, 8.175, 12.285], [7.334, 5.438, 5.717], [0.918, 10.482, 6.514], [5.293, 10.36, 8.244], [8.407, 6.592, 6.175], [3.147, 2.494, 6.083], [0.998, 5.554, 13.539], [7.869, 8.034, 11.338], [2.041, 4.934, 6.053], [6.105, 4.55, 7.966], [6.341, 0.931, 7.592], [4.841, 10.45, 9.824], [0.314, 2.493, 8.326], [7.405, 8.448, 8.172], [2.308, 9.489, 9.848], [0.814, 1.424, 7.236], [8.409, 8.034, 5.344], [5.873, 8.886, 7.783], [4.699, 5.328, 10.158], [0.693, 5.272, 6.921], [7.294, 0.304, 11.992], [6.22, 1.639, 12.088], [3.574, 0.929, 6.128], [9.287, 2.164, 8.72], [5.215, 2.828, 9.928], [3.861, 0.274, 7.604], [3.827, 9.368, 11.927], [2.281, 0.068, 5.616], [0.823, 9.223, 9.289], [4.369, 8.337, 13.06], [1.744, 4.986, 12.27], [5.612, 4.158, 12.282], [0.485, 6.233, 9.68], [9.386, 1.134, 10.051], [8.468, 5.029, 11.15], [3.441, 10.257, 10.673], [7.872, 6.982, 7.667], [10.147, 10.115, 5.565], [5.003, 0.852, 5.33], [8.289, 0.434, 13.227], [0.285, 7.826, 9.856], [0.218, 3.897, 7.585], [6.219, 3.049, 11.207], [2.652, 1.102, 11.29], [9.927, 5.966, 6.15], [1.153, 6.205, 8.148], [7.524, 6.388, 11.359], [7.592, 0.254, 5.339], [10.332, 1.692, 11.326], [3.555, 4.084, 8.093], [6.796, 9.25, 11.88], [5.038, 6.999, 12.321], [7.538, 3.759, 10.59], [1.402, 2.157, 11.082], [6.264, 4.364, 6.335], [4.72, 5.49, 11.788], [10.247, 10.328, 9.726], [9.586, 5.433, 9.983], [4.898, 4.13, 9.007], [7.926, 0.758, 10.544], [6.743, 2.852, 5.885], [3.355, 4.049, 6.468], [1.622, 3.334, 12.149], [0.94, 9.397, 7.718], [4.732, 4.597, 5.779], [8.635, 9.6, 5.867], [7.74, 8.426, 9.746], [4.564, 9.591, 21.855], [0.831, 7.598, 19.028], [9.211, 8.282, 15.505], [5.772, 2.996, 18.306], [3.476, 9.139, 15.73], [7.333, 0.845, 23.615], [2.035, 9.589, 21.649], [0.793, 2.591, 23.237], [7.332, 7.847, 23.626], [8.698, 6.477, 17.917], [7.332, 4.34, 23.621], [4.889, 4.345, 23.663], [6.824, 3.268, 16.403], [4.889, 7.839, 23.666], [4.568, 2.593, 21.85], [8.552, 7.946, 20.11], [8.639, 0.877, 20.023], [8.113, 4.344, 19.88], [2.972, 2.833, 17.874], [3.361, 9.325, 17.995], [6.038, 2.592, 23.244], [9.811, 9.591, 21.858], [4.281, 4.335, 17.951], [3.305, 4.358, 19.975], [7.27, 2.372, 19.555], [4.89, 0.844, 23.666], [7.284, 6.1, 21.666], [6.036, 9.591, 23.247], [9.856, 0.987, 15.52], [3.248, 7.766, 20.023], [9.676, 0.838, 17.446], [0.787, 6.092, 23.24], [1.792, 2.742, 19.471], [1.91, 9.419, 19.385], [0.308, 2.232, 18.311], [3.449, 7.841, 22.135], [6.032, 6.092, 23.247], [0.699, 4.522, 19.463], [1.557, 8.402, 16.014], [8.696, 7.843, 22.148], [3.091, 6.045, 17.823], [7.282, 9.593, 21.662], [7.492, 6.311, 19.431], [4.566, 6.094, 21.847], [10.145, 4.345, 23.668], [8.203, 2.401, 17.731], [2.086, 7.845, 23.613], [6.662, 1.826, 15.178], [9.812, 6.095, 21.854], [1.908, 6.035, 19.571], [7.472, 9.671, 19.507], [2.706, 0.829, 19.854], [3.452, 4.343, 22.132], [6.092, 0.666, 19.463], [8.333, 4.191, 15.594], [2.039, 2.594, 21.649], [5.682, 5.759, 18.556], [2.086, 4.338, 23.606], [4.556, 7.555, 18.339], [3.454, 0.842, 22.132], [8.7, 4.344, 22.146], [10.146, 0.843, 23.666], [9.815, 2.595, 21.854], [0.791, 9.589, 23.239], [8.149, 9.947, 17.655], [8.703, 0.843, 22.144], [2.086, 0.84, 23.603], [6.173, 8.133, 19.283], [10.298, 7.754, 17.1], [2.036, 6.098, 21.653], [10.143, 7.84, 23.67], [7.288, 2.597, 21.66], [4.94, 7.996, 16.477], [8.874, 2.503, 14.02], [9.231, 6.094, 14.284], [0.327, 5.98, 16.429], [0.435, 9.902, 18.128], [4.937, 4.073, 16.04], [3.342, 5.133, 12.563], [5.167, 9.237, 14.131], [2.218, 6.25, 15.321], [3.771, 0.556, 15.792], [10.386, 9.565, 13.905], [4.484, 2.168, 14.205], [7.18, 9.736, 15.363], [9.726, 4.382, 17.696], [4.274, 0.971, 18.071], [9.022, 4.45, 12.529]]}, "structure_after_r2SCAN": {"cell_angstrom": [10.5, 10.5, 29.0], "elements": "O O O O Si O O Si Si Si O O Si O O O O Si Si O O O O O Si Si O Si O O O O O Si Si Si O Si Si Si Si O O O O O O Si O O O O O O O O O O Si Si Si O O Si O O Si O O O Si O O O O O Hf O O Hf O O O O Hf O O O O O O O Hf O Hf O Hf O O Hf O O Hf Hf Hf Hf O Hf Hf O O Hf O O Hf O O O O O O Hf Hf O Hf O O O O O Hf Hf Hf O O Hf O Hf O O Hf O O O O Ca Sr O O O O O Ca O Sr Sr Sr Ca Ca O", "tags": "1011010000011000100100010110010101111111100011011001010111101110100100012111122221221221111122111222111211122112121221212111211212122222122112221111111111111111", "positions_angstrom": [[1.519, 5.634, 10.775], [8.428, 9.501, 7.476], [1.404, 2.572, 9.522], [3.231, 7.946, 13.987], [6.46, 1.243, 6.0], [9.194, 8.276, 12.22], [7.334, 5.438, 5.717], [0.918, 10.482, 6.514], [5.293, 10.36, 8.244], [8.407, 6.592, 6.175], [3.147, 2.494, 6.083], [1.06, 5.596, 13.512], [7.901, 8.101, 11.312], [2.041, 4.934, 6.053], [6.105, 4.55, 7.966], [6.341, 0.931, 7.592], [4.86, 10.48, 9.823], [0.314, 2.493, 8.326], [7.405, 8.448, 8.172], [2.284, 9.65, 9.768], [0.814, 1.424, 7.236], [8.409, 8.034, 5.344], [5.873, 8.886, 7.783], [4.728, 5.356, 10.126], [0.693, 5.272, 6.921], [7.265, 0.365, 11.972], [6.196, 1.69, 12.044], [3.574, 0.929, 6.128], [9.287, 2.164, 8.72], [5.226, 2.84, 9.919], [3.861, 0.274, 7.604], [3.732, 9.204, 11.766], [2.281, 0.068, 5.616], [0.815, 9.255, 9.286], [4.418, 8.39, 12.986], [1.783, 4.999, 12.247], [5.67, 4.212, 12.241], [0.511, 6.253, 9.67], [9.387, 1.146, 10.052], [8.504, 5.092, 11.089], [3.448, 10.283, 10.647], [7.872, 6.982, 7.667], [10.147, 10.115, 5.565], [5.003, 0.852, 5.33], [8.252, 0.558, 13.199], [0.367, 7.844, 9.886], [0.218, 3.897, 7.585], [6.255, 3.09, 11.17], [2.701, 1.127, 11.326], [9.927, 5.966, 6.15], [1.153, 6.205, 8.148], [7.575, 6.45, 11.332], [7.592, 0.254, 5.339], [10.364, 1.681, 11.323], [3.555, 4.084, 8.093], [6.815, 9.296, 11.848], [5.124, 7.025, 12.318], [7.573, 3.804, 10.564], [1.433, 2.162, 11.083], [6.264, 4.364, 6.335], [4.769, 5.539, 11.754], [10.191, 10.307, 9.721], [9.588, 5.487, 9.901], [4.898, 4.13, 9.007], [7.917, 0.816, 10.533], [6.743, 2.852, 5.885], [3.355, 4.049, 6.468], [1.666, 3.346, 12.14], [0.94, 9.397, 7.718], [4.732, 4.597, 5.779], [8.635, 9.6, 5.867], [7.755, 8.469, 9.727], [4.565, 10.039, 21.615], [0.829, 8.024, 18.832], [9.174, 8.588, 15.32], [5.767, 3.447, 18.099], [3.461, 9.463, 15.542], [7.334, 1.293, 23.374], [2.036, 10.037, 21.409], [0.794, 3.039, 22.997], [7.334, 8.295, 23.386], [8.66, 6.902, 17.698], [7.334, 4.788, 23.381], [4.89, 4.793, 23.423], [6.795, 3.641, 16.181], [4.89, 8.287, 23.426], [4.569, 3.041, 21.61], [8.57, 8.385, 19.868], [8.625, 1.301, 19.786], [8.12, 4.775, 19.635], [2.971, 3.27, 17.621], [3.314, 9.716, 17.739], [6.039, 3.04, 23.003], [9.812, 10.039, 21.618], [4.295, 4.769, 17.724], [3.326, 4.803, 19.728], [7.259, 2.794, 19.324], [4.892, 1.292, 23.426], [7.285, 6.548, 21.426], [6.037, 10.039, 23.007], [9.911, 1.341, 15.355], [3.251, 8.208, 19.79], [9.677, 1.237, 17.263], [0.789, 6.54, 22.999], [1.81, 3.169, 19.232], [1.906, 9.844, 19.164], [0.304, 2.644, 18.123], [3.451, 8.289, 21.894], [6.033, 6.54, 23.007], [0.723, 4.95, 19.247], [1.511, 8.775, 15.756], [8.698, 8.291, 21.908], [3.118, 6.502, 17.58], [7.284, 10.041, 21.422], [7.481, 6.744, 19.219], [4.568, 6.542, 21.607], [10.146, 4.793, 23.428], [8.191, 2.792, 17.51], [2.087, 8.293, 23.373], [6.604, 2.155, 15.023], [9.814, 6.543, 21.614], [1.916, 6.467, 19.334], [7.461, 10.088, 19.292], [2.729, 1.26, 19.604], [3.454, 4.791, 21.891], [6.086, 1.089, 19.164], [8.318, 4.51, 15.374], [2.041, 3.042, 21.409], [5.696, 6.207, 18.302], [2.087, 4.786, 23.366], [4.59, 7.992, 18.155], [3.456, 1.29, 21.892], [8.702, 4.792, 21.906], [10.147, 1.291, 23.426], [9.816, 3.043, 21.614], [0.792, 10.037, 22.998], [8.188, 10.303, 17.456], [8.704, 1.291, 21.903], [2.087, 1.288, 23.362], [6.15, 8.545, 19.182], [10.264, 8.147, 16.92], [2.038, 6.546, 21.413], [10.145, 8.288, 23.43], [7.289, 3.045, 21.42], [5.104, 8.592, 16.37], [8.835, 2.722, 13.898], [9.291, 6.364, 14.118], [0.305, 6.351, 16.323], [0.437, 10.307, 17.916], [4.918, 4.472, 15.81], [3.391, 5.141, 12.505], [5.131, 9.5, 13.909], [2.201, 6.458, 15.264], [3.673, 0.883, 15.511], [10.392, 9.868, 13.793], [4.408, 2.553, 14.021], [7.104, 9.952, 15.279], [9.68, 4.769, 17.554], [4.254, 1.376, 17.781], [9.128, 4.554, 12.442]]}, "run_times": ["melt and quench of 2 cells with the learned potential PET-MAD, 64 runs (160 atoms): 1,929 to 5,325 s each on 4 vCPUs (AMD EPYC, Intel Xeon).", "r²SCAN relaxation, 127 runs (160 atoms): 106 to 887 s each on 16 vCPUs (AMD EPYC, Intel Xeon).", "HSE06 single point, 4 runs (160 atoms): 398 to 723 s each on 16 vCPUs (AMD EPYC, Intel Xeon)."]}